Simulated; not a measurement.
{"formula": "CaHg(SO4)2", "space_group": "P-3m1", "property": "refractive index and optical absorption", "method": {"name": "r²SCAN by independent particles, moved to HSE06's gap, without excitons, local fields, phonons or spin–orbit coupling", "program": "dft", "known_error": "In our tests on 54 crystals with direct gaps over 1.2 eV, it missed the refractive index measured below the gap by 3% on average, while Abbe numbers were about a quarter too high, and absorption near the edge was often only half the measured."}, "notes": ["Local fields, which are strong in a molecule or a molecular ion, would lower the index most along its bonds, and can halve the birefringence. If p, d or f levels of Hg form a band edge, spin–orbit coupling mixes them, which can brighten a weak or forbidden transition, though not one that parity forbids, and can shrink the spread between polarisations.", "The remaining notes are on the crystal's structure and ground state.", "The gap in r²SCAN is typically 20 to 30% too narrow, by our tests."], "values": {"refractive_index_at_long_wavelengths": 1.69, "electronic_permittivity": 2.84, "refractive_index_at_589_nm": 1.71, "refractive_index_at_589_nm_by_polarisation": {"across c": 1.67, "along c": 1.78}, "birefringence_at_long_wavelengths": 0.094, "birefringence_at_589_nm": 0.105, "abbe_number": 41, "onset_of_direct_absorption_at_1_per_μm_eV": 4.52, "onset_above_band_gap_eV": 0.34, "onset_of_direct_absorption_at_10_per_μm_eV": 5.3, "direct_absorption_at_589_nm_per_μm": 0, "efficiency_of_an_ideal_solar_cell_0.5_μm_thick_by_direct_absorption_percent": 0.0}, "structure": {"cell": {"a": 5.192, "c": 7.222}, "sites": [["Ca", "1a", 0, 0, 0], ["Hg", "1b", 0, 0, 0.5], ["S", "2d", "1/3", "2/3", 0.1958], ["O", "2d", "1/3", "2/3", 0.9932], ["O", "6i", 0.1769, 0.8231, 0.262]], "relaxed_in": "r²SCAN", "starting_structure": "a calculated one from the Alexandria database"}, "ground_state": {"method": "r²SCAN", "program": "dft", "energy_above_hull_meV_per_atom": 81, "magnetic_order": "none"}, "notes_on_the_results": {"notes": ["Every transition is moved up by 1.30 eV, which makes the least direct gap 4.36 eV, as in HSE06. The band gap in HSE06 is 4.18 eV, and without phonons nothing is absorbed between the two.", "The transition across r²SCAN's least direct gap, at Γ, is forbidden or nearly so: its Kane energy 2|p|²/m is under 0.01 eV. The first transition at that point whose mean Kane energy is 1 eV or more lies 1.77 eV higher.", "Some polarisation reaches 1 per μm at 4.50 eV, and at 4.63 eV all of them do, a spread of 0.13 eV. By axis, it is first reached at 4.50 eV across c and 4.63 eV along c.", "Up to 11 eV, the mean ε₂, smoothed by 0.1 eV, has 5 peaks, of which the lowest in energy and the most prominent are 2.4 at 5.7 eV, 1.3 at 7.5 eV, 1.6 at 9.4 eV and 2.3 at 10.2 eV.", "The onsets share the error of HSE06's gap. In our tests on crystals other than halides to which it gave 4 to 6 eV, HSE06 missed 14 measured band gaps by 0.4 eV on average, nearly always too narrow, and 28 edges of absorption by as much, either way."]}, "run_times": {"this_property": ["HSE06 single point (12 atoms, 72 k-points): 18 s on 16 vCPUs (Intel Xeon).", "r²SCAN single point with independent-particle optics (12 atoms, 144 k-points, 87 bands, k·p interpolation between the k-points): 45 s on 4 vCPUs (Intel Xeon).", "r²SCAN single point with independent-particle optics (12 atoms, 144 k-points, 1 k-point for the optics, 25 empty bands): 9 s on 4 vCPUs (Intel Xeon).", "Together these used 8.4 vCPU-minutes."]}}